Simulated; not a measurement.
{"what": "the O 1s and Hf 4f XPS lines at a defect", "defect": "a dangling bond on O, backed by two Hf", "place": "1.2 Å into the amorphous HfO₂ from interface 1, monolayer WS₂ under amorphous HfO₂", "stack": "amorphous HfO₂ on monolayer WS₂", "series": ["XPS lines: the dangling bonds of one stack, in a stack of amorphous HfO₂ on monolayer WS₂", "XPS lines: the dangling bond left at site 193 in a stack of amorphous HfO₂ on monolayer MoS₂, and in stacks of the same bonding, by the sheet's metal"], "model": "The clean cell has 198 atoms and is 12.7 × 11.0 Å in the plane. It repeats 6 Å of monolayer WS₂ and 13 Å of amorphous HfO₂, with no vacuum. The periodic stack alternates unstrained monolayer WS₂ with amorphous HfO₂, whose outermost O atoms are 11 Å apart, across van der Waals gaps. One S atom has a weak bond of 2.9 Å to an exposed Hf. The oxide's faces have 2.9 hydroxyl groups per nm². The oxide was melted and quenched alone, between flat walls, on the learned potential NEP89, and then annealed on the learned potential PET-MAD, while a restraint kept the film from polarising along the normal. This one was chosen from 8 that r²SCAN+rVV10 relaxed, by their energies, gaps, built-in fields and odd coordinations. It was made with Mo, of which W then replaced all. r²SCAN+rVV10 aged it by keeping whichever of 294 local disturbances lowered it without ordering the glass further, and relaxed its atoms and its period. It is one model of many possible local structures.", "method": "XPS binding energies by ΔSCF in VASP 6.6.1, with plane waves to 420 eV and PAW potentials, in the screened hybrid HSE06, the meta-GGA r²SCAN and the GGA PBEsol, each self-consistent. A binding energy is the total energy with one core electron taken from one atom, less the ground state's, with the atoms held. The valence electrons relax about the hole. The hole is spherical and has no spin, and the other core electrons are frozen, so there are no multiplets, spin–orbit splittings, satellites or widths. The structures were relaxed beforehand in our DFT code's HSE06 with D3(BJ). The runs have the one k-point (¼, ¼, ¼). The electron leaves the cell, and the hole's periodic images are removed by this study's own solution of Komsa and Pasquarello's model, with the layers' calculated optical permittivities. That leaves a lone hole at its nearest interface, with the thick layer on each side going on for ever, and with any layer of under 8.5 Å between them as it is. No layer has free carriers. That model has 0.9 Å of vacuum on each side of the monolayer, which best fitted the calculated potential about holes in such stacks. The defect has the lowest form that a search found near its site, from starts that were built by rule or proposed by learned potentials. It's named as it was built, and its bonds show what it became. Only a few of the added and near atoms have a hole. Most near ones were picked for a bond to an added atom or for the largest change of their potential in our DFT code, so they aren't typical. Each charge has the spin that a search for lower electronic states found in our DFT code, and keeps it with the hole. Of the charges that stayed at the defect, those given are up to three that HSE06 has lowest as the Fermi level crosses the gap of monolayer WS₂, with the one at its top, and the neutral one of a bare O vacancy. None under −4 was tried, and those over +4 only for some impurities and added protons. The defect's own images are removed by that model too, with static permittivities, and its cell is lined up with the clean stack at the far atoms. The PAW files are H, Hf_sv_GW, O, S_GW and W_sv_GW. VASP's warning from BRMIX comes once, as a charged cell's run starts from neutral atoms' densities, and is harmless there. Where mixing didn't settle, a run went on by direct minimisation, and any error from FEXCP is that first try's.", "known_errors": "Against measurements, this study's HSE06 values (r²SCAN's at metals) were off on average by 0.32 eV (28.4%) in 55 shifts of atoms at interfaces or defects (with the right sign in 50 of the 51 of 0.3 eV or more), 0.33 eV (12.1%) in 16 shifts between layers (with the right sign in 16 of the 16 of 0.3 eV or more) and 0.42 eV (42% of a typical shift of 1 eV) in 38 lines counted from another element's or from a metal's Fermi level. Our marks are 25% with nine right signs in ten for each of the first two groups, and 0.5 eV for the third. By those, the first misses. Without GeO₂'s values, whose miss led us to change Ge's PAW file, the first group was 0.29 eV (26.6%) off, and the first misses. 49 more measured values have no calculated one. A measured peak's assignment to a bonding is itself often inferred, and some were measured on another shell, as Ga's and Ge's 3d. Of the shifts in the first two groups, O's 12 were 0.50 eV (32.1%) off. As a test of the frozen core, HSE06's shifts between gas molecules were set against all-electron ΔSCF in PySCF: O 1s was, on average over 15 shifts, 0.02 eV (1%) off; Hf 4f was, on average over 3 shifts, 0.29 eV (21%) too large. In r²SCAN, a cell of twice the area moved six shifts in three clean stacks by up to 0.04 eV (4% of a shift of 1 eV), and a 4 × 4 mesh of k-points by up to 0.01. A shift between two layers includes this model's interface dipole. Its error can only be judged from the band offsets, which have the functional's own error too. Over this study's defects the size checks average 0.02, 0.03 and 0.07 eV at charges 0, ±1 and ±2 (about 9, 3 and 6% of the initial-state changes), though far-reaching forms have none. At ±3 and ±4, where few have one, the correction for the defect's images averages 0.4 eV (25%). No higher charge has one, so those are the least sure. ", "conventions": "A shift is positive where the binding energy is higher, and counts from a layer's mean line in the clean stack: O 1s and Hf 4f from that of the amorphous HfO₂. A mean line is that of the layer's regular inner atoms, with their mean initial state and the mean screening of up to three of them. A shift's initial-state part is that of the core's Kohn–Sham level in the ground state, and its final-state part is the rest, which comes from how the hole is screened. Each binding energy is calculated as a difference from the same line in a gas, and put on an absolute scale by the measured O 1s at 539.9 eV in H₂O (as given in Huang, J. Chem. Theory Comput., 20, 7990, 2024). A shift uses no measured value. The valence edge of monolayer WS₂ is the lone sheet's, at the layer's middle in the clean stack, in each functional's own bands, and a crystal's includes spin–orbit coupling. Its distance from this cell's last filled level is our DFT code's, with r²SCAN's for PBEsol. A measurement from the Fermi level is higher by that level's height over the edge. An IAO charge is an atom's charge in our DFT code's intrinsic atomic orbitals, in HSE06, without the hole. Atoms keep their numbers in the clean stack. A depth counts from the plane that divides two layers, which an interface's own atoms can lie on either side of. Interface 1 is monolayer WS₂ under amorphous HfO₂. Interface 2 is monolayer WS₂ over amorphous HfO₂. Added atoms follow the last. A change is an atom's binding energy with the defect, less its own in the clean stack. Places in Å count from the defect's centre, with z across the layers. A size check is what a cell of twice the area, relaxed again, would add to a line's initial-state part, going by the potential at that atom in our DFT code's HSE06. The values don't include it.", "mean_lines_of_the_clean_stack": [{"line": "Hf 4f", "layer": "amorphous HfO₂", "inner_atoms": 26, "of_which_a_hole_counts_in_the_mean": 3, "shift_eV": "the zero", "Hf 4f binding energy from the valence edge of monolayer WS₂, less that of gaseous HfF₄ from the vacuum, eV": {"HSE06": -10.35, "r²SCAN": -10.0, "PBEsol": -9.82}, "standard_deviation_of_their_initial_state_shifts_in_PBEsol_eV": 0.25, "slope_of_the_layer's_initial_state_shifts_along_z_in_PBEsol_eV_per_nm": 0.07, "part of the line that is screening by the other layers, in the continuum model, eV": 0.0}, {"line": "O 1s", "layer": "amorphous HfO₂", "inner_atoms": 63, "of_which_a_hole_counts_in_the_mean": 3, "shift_eV": "the zero", "O 1s binding energy from the valence edge of monolayer WS₂, eV": {"HSE06": 528.76, "r²SCAN": 529.04, "PBEsol": 529.35}, "standard_deviation_of_their_initial_state_shifts_in_PBEsol_eV": 0.26, "slope_of_the_layer's_initial_state_shifts_along_z_in_PBEsol_eV_per_nm": 0.07, "part of the line that is screening by the other layers, in the continuum model, eV": 0.0}], "the_same_atoms_in_the_clean_stack": [{"atom": "O162", "place": "1.2 Å into the amorphous HfO₂ from interface 1", "bonds_angstrom": {"H193": 0.96, "Hf89": 2.12, "Hf74": 2.178}, "bond_angles_degrees": [108, 116, 120], "iao_charge": -0.78, "O 1s shift, eV": {"HSE06": 1.58, "r²SCAN": 1.58, "PBEsol": 1.43}, "parts_of_PBEsol's_shift_eV": {"initial_state": 0.78, "final_state": 0.65}}, {"atom": "Hf89", "place": "2.3 Å into the amorphous HfO₂ from interface 1", "bonds_angstrom": {"O127": 1.938, "O190": 2.045, "O148": 2.053, "O162": 2.12, "O161": 2.236, "O98": 2.299}, "iao_charge": 1.58, "Hf 4f shift, eV": {"HSE06": -0.01, "r²SCAN": -0.02, "PBEsol": -0.01}, "parts_of_PBEsol's_shift_eV": {"initial_state": -0.04, "final_state": 0.03}}], "with_the_defect": [{"charge": "−1", "net_spin_moment_mu_B": 0, "Fermi levels at which our DFT code's HSE06 has it lowest of the charges that stayed at the defect, in eV over the valence edge of monolayer WS₂ where that layer comes nearest, in a gap of 2.07 eV": [0.0, 2.07], "place": "1.2 Å into the amorphous HfO₂ from interface 1", "new_bonds_angstrom": {"Hf52–O143": 2.12, "Hf58–O159": 2.49}, "atoms_with_a_hole": [{"atom": "O162", "which": "0.0 Å from the defect's centre", "place": "1.2 Å into the amorphous HfO₂ from interface 1", "bonds_angstrom": {"Hf74": 1.94, "Hf89": 1.992}, "bond_angles_degrees": [110], "iao_charge": -0.76, "O 1s shift, eV": {"HSE06": -0.97, "r²SCAN": -0.93, "PBEsol": -0.89}, "parts_of_PBEsol's_shift_eV": {"initial_state": -0.73, "final_state": -0.16}, "change_eV": {"HSE06": -2.56, "r²SCAN": -2.51, "PBEsol": -2.32}, "parts_of_PBEsol's_change_eV": {"initial_state": -1.51, "final_state": -0.81}, "size_check_eV": 0.0}, {"atom": "Hf89", "which": "2.0 Å from the defect's centre", "place": "2.2 Å into the amorphous HfO₂ from interface 1", "bonds_angstrom": {"O127": 1.952, "O162": 1.992, "O190": 2.054, "O148": 2.11, "O161": 2.253, "O98": 2.427}, "iao_charge": 1.55, "Hf 4f shift, eV": {"HSE06": -0.61, "r²SCAN": -0.58, "PBEsol": -0.52}, "parts_of_PBEsol's_shift_eV": {"initial_state": -0.54, "final_state": 0.02}, "change_eV": {"HSE06": -0.59, "r²SCAN": -0.56, "PBEsol": -0.51}, "parts_of_PBEsol's_change_eV": {"initial_state": -0.5, "final_state": -0.01}, "size_check_eV": 0.0}], "near_atoms_angstrom": {"O162": [0.0, 0.0, 0.0], "Hf74": [0.47, -1.56, 1.05], "Hf89": [0.39, 1.66, 1.04], "O98": [1.83, -0.14, 1.83], "O161": [-1.57, 1.29, 2.08], "O99": [-1.18, -2.66, 1.06], "O127": [-0.35, 3.09, -0.06], "S43": [-1.35, -0.73, -2.71], "O144": [-0.1, -1.05, 3.01], "O190": [2.35, 2.15, 0.65], "S13": [1.82, -0.72, -2.69], "S15": [0.25, 2.0, -2.72], "O139": [1.98, -2.79, 0.36], "O148": [0.9, 2.06, 3.04], "O167": [-3.15, -1.15, 2.06], "Hf63": [3.72, 0.61, 1.36], "H192": [-3.14, 2.52, -0.63]}, "PBEsol's initial-state changes of the near atoms' lines, with no hole, eV": {"O162 1s": -1.51, "Hf74 4f": -0.36, "Hf89 4f": -0.5, "O98 1s": -0.42, "O161 1s": -0.18, "O99 1s": -0.18, "O127 1s": -0.22, "S43 2p": -0.22, "O144 1s": -0.21, "O190 1s": -0.26, "S13 2p": -0.11, "S15 2p": -0.12, "O139 1s": -0.03, "O148 1s": -0.37, "O167 1s": -0.14, "Hf63 4f": -0.19}}], "agreement_of_the_functionals_on_the_changes": {"margin": 0.1, "all methods": {"on_each_atom's_sign": {"agree": 2, "disagree": 0}, "on_each_pair's_order": {"agree": 1, "disagree": 0}}, "r²SCAN against HSE06": {"on_each_atom's_sign": {"agree": 2, "disagree": 0}, "on_each_pair's_order": {"agree": 1, "disagree": 0}, "mean_difference": 0.04, "mean_absolute_difference_as_percent_of_the_mean_size": 2.5, "mean_absolute_difference_in_changes_between_atoms_as_percent_of_their_mean_size": 1.0}, "PBEsol against HSE06": {"on_each_atom's_sign": {"agree": 2, "disagree": 0}, "on_each_pair's_order": {"agree": 1, "disagree": 0}, "mean_difference": 0.16, "mean_absolute_difference_as_percent_of_the_mean_size": 10.2, "mean_absolute_difference_in_changes_between_atoms_as_percent_of_their_mean_size": 8.1}}, "median minutes for one hole on 32 CPUs, with each functional starting from the last one's orbitals": {"PBEsol": 4.9, "r²SCAN": 4.5, "HSE06": 26.5}, "run_times": ["single points of the ground state in VASP, in PBEsol, then r²SCAN, then HSE06, 2 runs (197 to 198 atoms): 2,154 to 2,594 s each on 32 vCPUs (AMD EPYC).", "single points with a core hole in VASP, in PBEsol, then r²SCAN, then HSE06, 10 runs (197 to 198 atoms): 1,378 to 3,169 s each on 32 vCPUs (AMD EPYC, Intel Xeon)."]}